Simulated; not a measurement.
{"formula": "ScSi", "space_group": "Pnma", "property": "phonon-limited electrical resistivity", "method": {"name": "Harmonic phonons and their coupling to the electrons by linear response in r²SCAN, without spin–orbit coupling, and then the Boltzmann equation, whose result our own script scales to the converged plasma energy", "program": "dft", "known_error": "In our tests it gave 0.35 to 1.6 times the measured resistivities of 37 compounds, and typically 0.85 times."}, "notes": ["The mesh of phonons stands for a supercell 13 Å wide. The electrons' smearing of 0.4 eV, with which the phonons were calculated, can hide a weak charge-density wave. For the sums over the Fermi surface, the phonons and their coupling were interpolated onto a much denser mesh.", "The resistivity that is given without an axis is the inverse of the conductivity's mean over directions, the mean free path is a mean too, and the plasma energy a root mean square.", "In our tests on 20 superconductors, λ in r²SCAN was typically 1.5 times the value inferred from experiment."], "structure": {"cell": {"a": 7.393, "b": 3.662, "c": 5.336}, "sites": [["Sc", "4c", 0.1803, 0.25, 0.1178], ["Si", "4c", 0.0396, 0.25, 0.6368]], "relaxed_in": "r²SCAN", "starting_structure": "a calculated one from the Alexandria database"}, "values": {"resistivity_300K_microohm_cm": 19, "resistivity_by_axis_300K_microohm_cm": {"a": 43, "b": 9.5, "c": 32}, "resistivity_rise_300K_percent_per_K": 0.41, "resistivity_77K_microohm_cm": 1.5, "resistivity_of_8nm_wire_along_best_of_three_axes_300K_microohm_cm": 15, "current_weighted_mean_free_path_300K_nm": 9.6, "drude_lifetime_300K_fs": 19, "electronic_thermal_conductivity_by_wiedemann_franz_300K_W_per_m_K": 39, "plasma_energy_eV": 3.7, "plasma_energy_by_axis_eV": {"a": 2.3, "b": 5.3, "c": 2.8}, "root_mean_square_fermi_speed_1e6_m_per_s": 0.46, "states_of_both_spins_at_fermi_level_per_eV_per_atom": 0.45, "electron_phonon_coupling_lambda": 0.22, "transport_electron_phonon_coupling": 0.24, "phonon_energy_below_which_half_of_the_transport_coupling_lies_meV": 27, "phonon_energy_below_which_half_of_the_resistivity_at_77K_lies_meV": 23}, "measured": ["Measured on ScSi (Cmcm): resistivity 30 μΩ cm (293 K)."], "ground_state": {"method": "r²SCAN", "program": "dft", "energy_above_hull_meV_per_atom": 6, "magnetic_order": "none"}, "notes_on_the_results": {"notes": ["In μΩ cm, the resistivity is 1207 times the transport coupling, λ_tr, over the square of the plasma energy in eV, times 0.89 for how fully 300 K excites the phonons, and times 0.99 for the rest: the current favours the states that scatter least, and the bands change within kT of the Fermi level. The rise with temperature and the value at 77 K are by Ziman's formula, which at 77 K lay 10 to 80% above the full Boltzmann equation in our tests.", "The wire is a square one along b, the best of three directions at right angles, whose walls scatter every electron diffusely. Wires in other directions may differ: in our two tests on cubic metals, they gave up to 7% more in NiAl, and about twice as much in ReO₃.", "The mean free path isn't scaled to the converged plasma energy, and its convergence with the mesh for the Fermi surface wasn't checked. With an eighth of the points on the mesh for the Fermi surface, the resistivity comes out within 1%, and the wire's differs by 1%. The full mesh's density of states is within 3% of the converged one. The phonons' own mesh wasn't refined. At q = (0, 0, 0.5), q = (0, 0.5, 0), q = (0, 0.5, 0.5), q = (0.5, 0, 0), q = (0.5, 0, 0.5) and q = (0.5, 0.5, 0.5) in the reciprocal axes of the cell that is given, where a distortion would double the primitive cell, the phonons are merely interpolated, so an instability there could be missed.", "The remaining notes are on the crystal's structure and ground state.", "The crystal lies 6 meV per atom above another structure of this formula, one from the Materials Project in space group Cmcm."]}, "run_times": {"this_property": ["r²SCAN single point, 2 runs (8 atoms): 8 s (105 k-points) and 19 s (600 k-points) on 4 vCPUs (Intel Xeon).", "r²SCAN relaxation (8 atoms, 280 k-points, 2 steps): 6 s on 16 vCPUs (Intel Xeon).", "r²SCAN DFPT electron–phonon coupling with its ground state, Boltzmann resistivity and Eliashberg equations (8 atoms, 486 k-points, 18-point q-mesh, 3,888-point fine k- and q-mesh): 36 min on 60 vCPUs (Intel Xeon).", "Together these used 36 vCPU-hours."]}}